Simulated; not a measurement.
{"formula": "CoGa2", "space_group": "Fddd", "property": "orbital make-up of the electronic states", "method": {"name": "r²SCAN, with Löwdin's projections of the states", "program": "our DFT code", "known_error": "In our tests on 61 crystals, our DFT code and VASP agreed within 0.05 eV on a centre and 1 point on a share nine times in ten, but another choice of orbitals often changes a share by 10 to 60% of itself, and typically moves a centre by 0.1 eV, or by 0.3 for an early metal's d and 0.7 for a metal's p."}, "notes": ["Our DFT code projects the states on free atoms' orbitals, made orthogonal by Löwdin's method, and our own script averages over energy, so counts and shares are approximate.", "A shell's centre is the mean energy of the middle 80% of its filled states, over all its element's atoms, and its marks are the means around their 10% and 90% points. Its count includes its share of the bonds, so a formally empty shell has one too.", "Energies are from the Fermi level, and states are counted down to −12 eV, or −17 for Ga 4s and Ga 4p. A shell may have gaps between its marks, so its centre is a mean and needn't be a level. Weight in a distant band can pull a mark far out, and the centre too.", "Densities of states are of both spins, and are converged to about 5%, except beside narrow peaks and in dips. Those at the Fermi level are averaged over about 0.1 eV, so beside a steep edge they take in its tail.", "The rest of the states lies in shells that aren't named, such as most elements' outer s, or in no orbital, as between the atoms. Most metals' empty p shells aren't projected on, so their neighbours' counts and shares take in part of that weight.", "The remaining notes are on the crystal's structure and ground state.", "r²SCAN puts the magnetic metals Cr, Fe and Co too low in energy beside many of their compounds, so one that has been made can seem unstable, most of all where that element is among its competing phases."], "structure": {"origin_choice": 2, "cell": {"a": 4.725, "b": 8.795, "c": 16.207}, "sites": [["Co", "16g", 0.125, 0.125, 0.2553], ["Ga", "16f", 0.125, 0.2767, 0.125], ["Ga", "16g", 0.125, 0.125, 0.5238]], "relaxed_in": "r²SCAN", "starting_structure": "a calculated one from the Open Quantum Materials Database"}, "values": {"filled_shells": {"Co 3d": {"electrons_per_atom": 8.0, "centre_eV": -1.73, "lower_mark_eV": -3.6, "upper_mark_eV": -0.4}, "Ga 4s": {"electrons_per_atom": 1.1, "centre_eV": -6.56, "lower_mark_eV": -10.4, "upper_mark_eV": -2.8}, "Ga 4p": {"electrons_per_atom": 2.1, "centre_eV": -4.22, "lower_mark_eV": -9.2, "upper_mark_eV": -1.1}}, "states_at_the_fermi_level_per_eV_per_atom": 0.49, "mean_states_per_eV_per_atom_in_ranges_from_the_fermi_level": {"−1.5 to 0 eV": 0.85, "−0.3 to 0 eV": 0.61, "0 to 0.3 eV": 0.42, "0 to 1.5 eV": 0.41}, "shares_at_the_fermi_level_percent": {"Co 3d": 59, "Ga 4p": 31, "Ga 4s": 7, "the rest": 3}, "states_at_the_fermi_level_per_eV_per_atom_of_its_element": {"Co 3d": 0.87, "Ga 4s": 0.051, "Ga 4p": 0.23}}, "ground_state": {"method": "r²SCAN", "program": "our DFT code", "energy_above_hull_meV_per_atom": 63, "magnetic_order": "none"}, "notes_on_the_results": {"notes": ["Within 1.5 eV of the Fermi level the density of states, per eV and atom and averaged over about 0.1 eV, is highest (1.70) at −0.55 eV. It stays above half of that from −0.72 to −0.33 eV. Within 1.5 eV of the Fermi level it is lowest (0.33) at +0.35 eV.", "The remaining notes are on the crystal's structure and ground state.", "The crystal lies 63 meV per atom above another structure of this formula, one built by analogy with a form of CoZnGa, in space group P4/mmm."]}, "run_times": {"this_property": ["Our DFT code, r²SCAN single point with density of states (12 atoms, 9×9×9 k-mesh, 16×16×16 k-mesh for the density of states): 63 s on 16 vCPUs (AMD EPYC)."]}}